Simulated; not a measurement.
{"material": "amorphous Y₀.₆Zr₀.₄O₁.₇ on InGaP₂", "family": "amorphous insulators on silicon, germanium and other cubic channels", "design": {"channel": "InGaP2", "host": "Y", "guest": "Zr", "share": 0.4, "nitrogen": 0}, "what": "band alignment of amorphous Y₀.₆Zr₀.₄O₁.₇ and InGaP₂(001), as the mean of 10 stacks", "method": "A stack is periodic, with two abrupt interfaces on InGaP₂(001), and has no native oxide, interlayer, hydrogen or fixed charge. Both of the channel's faces end in Ga and In. The insulator has just enough extra anions to take the electrons of the faces' cut bonds. The channel is an unstrained, ordered cell of eight atoms, and not a random alloy. The insulator was melted and quenched between the faces by the learned potential PET-MAD, with every mass set to 25 u, under restraints that keep the channel whole, its back bonds free of anions, the anions apart and the film unpolarised. Then r²SCAN relaxed it for up to about eight steps at one k-point, with the channel's inner planes held, and lined up the two sides by the potentials at their atoms. The insulator's edges are medians over 6 cells of the glass alone, which PET-MAD quenched and r²SCAN relaxed. They are from PBE0 with 1/ε∞ of exact exchange, in one snapshot of PET-MAD's zero-point and 300 K vibrations. The channel's edges are HSE06's at r²SCAN's lattice, with the valence edge raised as spin–orbit coupling raises r²SCAN's. The code is our DFT code, but for the channel's lattice and spin–orbit shift and the glass's ε∞, which are VASP's. The optical permittivity is from r²SCAN in VASP.", "check_against_measurements": {"summary": "This method failed its check, against internal photoemission from one group on 12 channels and photoemission from seven groups on silicon. Between channels, a change in the insulator's conduction edge over the channel's valence edge was 0.68 eV off (root mean square), where 0.5 was allowed and predicting no change gives 0.70. A change of insulator was 0.69 eV off for electrons, against 0.64, and 0.87 for holes, against 0.92. Without silica, both were about twice as far off as predicting no change. Against internal photoemission, the conduction edges of insulators other than silica lay 0.5 eV too low on silicon, on average, and 0.5 eV too high on germanium. Barriers for holes were 0.7 eV too high on average, and Al₂O₃'s and HfO₂'s on silicon 0.9 to 2.3 eV too high. Nine of the alloy channels weren't compared, SiGe among them. The channel's gap, which the barrier for electrons subtracts, is unchecked, as are the density, the permittivity and the bonds.", "properties": {}}, "caveats": ["The potential feels no long-range field, and it sets where the ions near the interface end up, and so the interface's dipole. Melting eight pairs again in r²SCAN moved their mean barriers by up to 0.7 eV, and the standard errors leave that out.", "A stack has a gap if r²SCAN gives it over 0.3 eV at its one k-point. The others are averaged in, and the mean is unsound if they are the majority.", "By our own rule, a cell is partly crystallised if its cations' strongest Bragg peak is over half a perfect crystal's. Glassy ones have 0.15 to 0.4 of it, and some lie between.", "The hybrid's gaps of these glasses can miss those of real films by about 2 eV either way. Silica's is 9.9 eV against a measured 8.9 (Afanas'ev and Stesmans, 2000)."], "percent_of_stacks_with_a_gap": 100.0, "channel_gap_ev": 1.741, "values": {"electron_barrier_ev": 1.695, "hole_barrier_ev": 2.395, "insulator_gap_ev": 5.831, "density_g_cm3": 5.171, "optical_permittivity": 4.077}, "standard_errors_of_sampling": {"electron_barrier_ev": 0.089, "hole_barrier_ev": 0.064, "insulator_gap_ev": 0.08, "density_g_cm3": 0.04, "optical_permittivity": 0.047}, "standard_deviation_between_stacks_ev": 0.175, "with_the_glass_edges_from": {"r2scan": {"electron_barrier_ev": 1.107, "hole_barrier_ev": 1.439}, "hse06": {"electron_barrier_ev": 1.433, "hole_barrier_ev": 2.17}, "dielectric_dependent_pbe0_at_rest": {"electron_barrier_ev": 1.799, "hole_barrier_ev": 2.531}}, "partly_crystallised_but_counted_with_the_rest": {"stacks": "1 of 10", "cells_of_the_glass": "0 of 6"}, "definitions": "The barrier for holes is the channel's valence edge less the insulator's, and that for electrons is the insulator's conduction edge less the channel's. By our own rule, the glass's valence edge passes over one filled level for every 20 anions, which in oxides usually puts it 0.2 to 0.7 eV under the highest, and with nitrogen can put it further. Its conduction edge passes over up to as many empty levels that are spread over fewer than ten atoms.", "run_times": ["r²SCAN and HSE06 on the channel's crystal in our DFT code (8 atoms): 85 s on 16 vCPUs (Intel Xeon).", "melt, quench and vibrations of the glass with PET-MAD, 6 runs (100 atoms): 1,414 to 1,990 s each on 4 vCPUs (AMD EPYC).", "r²SCAN relaxation of the glass in our DFT code, 6 runs (100 atoms): 198 to 527 s each on 16 vCPUs (AMD EPYC, Intel Xeon).", "levels of the glass in our DFT code, once with HSE06 and twice with dielectric-dependent PBE0, 6 runs (100 atoms): 188 to 588 s each on 16 vCPUs (AMD EPYC, Intel Xeon).", "melt and quench of the insulator on the channel with PET-MAD, 10 runs (227 atoms): 833 to 1,449 s each on 16 vCPUs (AMD EPYC).", "r²SCAN relaxation of the stack in our DFT code, 10 runs (227 atoms): 212 to 388 s each on 16 vCPUs (AMD EPYC, Intel Xeon)."]}